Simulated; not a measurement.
{"film": "amorphous InGaZnO₄ of low density (5.53 g/cm³)", "defect": "one added H", "method": "Plane-wave PAW DFT in VASP 6.6.1, with the potentials In_d, Ga_d_GW, Zn, O and H, at 450 eV, in a periodic amorphous cell of about 72 metal atoms, made self-consistent at the one k-point (¼, ¼, ¼). Each run begins with a rough one in PBEsol, which in a charged cell gives a BRMIX warning, as it starts from neutral atoms. Every run is a single point at a structure that r²SCAN relaxed in our DFT code, in a cell that a learned potential had quenched. A defect's structure is a minimum from a search about one site. It needn't be the lowest there, nor its charge the stable one. The cell has one defect for about 100 O, and a uniform background cancels any charge. Its O are matched to the perfect film's by the least movement, which also names any vacant site, and a distance from the defect is from the nearest of that site and its H. r²SCAN and LAK are meta-GGAs, and HSE06 is a screened hybrid. A shift is a core electron's binding energy, as XPS sees it, less its element's mean in the perfect cell. An initial-state shift has no hole, and is that of the depth of r²SCAN's 1s level, for the metals too. A shift with the hole comes from the cost in total energy of taking an electron from one atom's O 1s, In 3d, Ga 2p or Zn 2p shell and out of the cell, while the valence electrons relax, without spin, and the atoms and the other core electrons are held. That cost less the 1s level's depth is set against its mean over eight O, or two atoms of that metal, drawn at random from the perfect cell, and the difference is added to the initial-state shift. A defect's cell is aligned with the perfect one on the levels of the half of the atoms that lie furthest from the defect. The atoms described are any hydroxyl's O, the nearest metal to any H on metal and, where electrons are trapped, the nearby metal or pair of metals whose spheres gain most s electrons in r²SCAN. Beside an H, those must also match the metals that hold the electrons in our DFT code. If that leaves no O or no metal, the most changed one is added, which is that within 4 Å whose 1s level the defect moves most, up or down. In, Ga and Zn count as bonded to O within 2.65, 2.35 and 2.5 Å, and to H within 2.45, 2.2 and 2.25, and H to O within 1.3.", "film's_making": "The film is modelled by 8 cubic, periodic and stoichiometric cells of 168 atoms, with no surface and no hydrogen of their own. A learned potential cooled each from a melt, at 10 K/ps from 1,900 to 700 K, in a swollen box that it then released, which left it less dense, with wider voids. r²SCAN relaxed the cells to zero pressure, though a cube keeps a shear stress of about 1 GPa, and aged them: it put a vacancy (neutral, and +2) or a proton at each O, or a hydride beside each metal atom, relaxed, undid that and relaxed again, and kept any form that was over 0.04 eV lower with no O–O or metal–metal bond. A wider search can still find lower ones. A sputtered or ALD film isn't made so, and its structure may differ.", "known_errors": "An initial-state shift can have the wrong sign beside a defect: in our first 450 or so defects, r²SCAN's hole added 0.4 to 1.0 eV at a hydroxyl, and took 0.3 to 1.0 eV from a metal with trapped electrons, 0.2 ± 0.1 from a hydride's metal and 0.1 ± 0.2 from an O beside a vacancy. Beside a charged defect that was alone, with no free carriers, the shifts would be roughly 0.2 eV higher for each positive charge and lower for each negative one, which can be 100% of them, and that isn't added. The few drawn atoms leave the zero of the shifts with a hole unsure by about 0.04 eV, or 8% of a shift of 0.5 eV. In five defects' cells, a cutoff of 600 eV or four k-points moved r²SCAN's shifts by at most 0.01 eV, or 2% of their mean size. Between gases, such shifts were within about 5% of those of PySCF with all electrons, though each metal had only two or three gases. No larger cell was tried, and no second code has repeated a film.", "lab_check": "Against hydroxyls' measured O 1s shifts in eight crystalline hydroxides and oxyhydroxides, r²SCAN's were 14% (0.16 eV) off on average, mostly too small, which passes our bar of 25%. LAK's and HSE06's were 12% off. In amorphous InGaZnO₄, ZnGa₂O₄ and ZnAl₂O₄, seven separations of O 1s from a metal's line, less the same in that metal's own oxide, were 92% (0.23 eV) off in r²SCAN, which misses that bar, though the sources themselves scatter by 0.1 to 0.3 eV. The shifts of metal–metal bonds in GaSe and InSe had the right sign and were 33% too small, but are too few for a test. No shift at a vacancy or a hydride was checked.", "series": "XPS shifts: added H atoms in amorphous InGaZnO₄ of low density (5.53 g/cm³)", "cell": {"name": "cell 8, site 85", "atoms_with_no_defect": "In24 Ga24 Zn24 O96", "side_Å": 13.19, "film's_density_g/cm³": 5.53}, "charge": "−1", "hydrogen_is": "H on metal", "atoms_within_4_Å_of_the_defect_or_described_below,_by_their_numbers_in_this_cell,_xyz_in_Å": "H 168: 0.00 0.00 0.00; In 16: 1.57 -0.28 1.19; In 5: -1.57 0.66 1.05; Zn 56: 0.96 1.97 -1.01; O 164: -0.02 0.07 2.48; O 157: -0.65 2.57 -0.03; O 125: -2.35 0.75 -1.06; O 126: 2.17 1.57 0.39; O 131: 1.14 0.56 -2.42; O 85: -0.24 -1.78 -2.12; O 137: -2.18 -1.43 1.10; Zn 57: 1.65 -1.30 -1.99; O 117: 2.45 -1.55 -0.18; In 21: -1.00 -0.02 -2.92; O 119: 0.64 -2.87 1.66; Ga 28: -1.19 -2.77 1.94; In 18: -1.99 2.80 -1.65; Zn 69: 2.03 -3.44 0.18", "about_this_form": ["This form came from a search for H on metal, which usually isn't the lowest at this charge: in r²SCAN a hydroxyl beside a metal–metal bond is often lower."], "atoms": [{"line": "O 1s of atom 164", "is": "the most changed O within 4 Å", "neighbours_(and_how_many_O_each_metal_has)": "Ga at 1.82 Å (4 O), In at 2.07 Å (4 O), In at 2.20 Å (5 O)", "from_the_defect_Å": 2.48, "in_the_perfect_film": "Ga at 1.88 Å (5 O), In at 2.07 Å (5 O), In at 2.16 Å (6 O)", "moved_from_there_Å": 0.21, "initial-state_shift_in_r²SCAN_eV": -0.27, "of_which_the_change_from_the_perfect_film_eV": -0.42, "shift_with_the_hole_eV": {"r²SCAN": -0.4, "LAK": -0.4, "HSE06": -0.41}}, {"line": "In 3d of atom 16", "is": "the nearest metal to an H on metal", "neighbours": "O at 2.06, 2.07, 2.11 and 2.38 Å; H at 1.99 Å; nearest metal Zn at 3.21 Å", "from_the_defect_Å": 1.99, "in_the_perfect_film": "O at 2.05, 2.07, 2.13, 2.21 and 2.59 Å; nearest metal Ga at 3.22 Å", "moved_from_there_Å": 0.4, "initial-state_shift_in_r²SCAN_eV": 0.17, "of_which_the_change_from_the_perfect_film_eV": -0.36, "shift_with_the_hole_eV": {"r²SCAN": 0.0, "LAK": 0.0, "HSE06": 0.0}}], "other_atoms_within_4_Å": {"columns": "the atom (and its neighbours), its distance from the defect in Å, its initial-state shift in r²SCAN, and the change in that from the perfect film, in eV", "rows": ["In 5 (5 O and 1 H, was 6 O) 2.00 0.04 -0.33", "Zn 56 (4 O) 2.41 0.07 -0.11", "O 157 (In3Zn) 2.65 0.16 -0.24", "O 125 (In3Ga) 2.68 0.21 -0.02", "O 126 (In2Zn) 2.70 -0.56 -0.15", "O 131 (InGaZn2) 2.73 0.02 -0.06", "O 85 (In2Zn) 2.78 -0.57 -0.06", "O 137 (InGa2) 2.83 -0.17 -0.09", "Zn 57 (4 O) 2.89 -0.33 -0.01", "O 117 (InZn3) 2.90 0.10 -0.02", "In 21 (6 O) 3.09 -0.13 0.01", "O 119 (Ga2Zn, was InGa2Zn) 3.38 -0.19 -0.13", "Ga 28 (4 O) 3.59 -0.51 -0.03", "In 18 (5 O) 3.81 -0.34 -0.10", "Zn 69 (5 O) 4.00 0.00 0.00"]}, "initial-state_shifts_in_r²SCAN_of_the_cell's_96_O": {"mean_change_from_the_perfect_film_of_the_9_within_4_Å_eV": -0.13, "greatest_eV": {"here": 1.15, "at_the_same_sites_in_the_perfect_film": 1.15}, "number_over_+0.8_eV": {"here": 2, "at_the_same_sites_in_the_perfect_film": 2}}, "rough_addition_to_the_shifts_beside_the_defect_if_it_were_alone,_with_no_background_or_free_carriers,_as_a_point_charge_in_the_film's_calculated_static_permittivity_eV": -0.23, "mean_seconds_for_one_hole_on_16_vCPUs,_with_the_last_two_starting_from_r²SCAN's_orbitals": {"the start in PBEsol": 166, "r²SCAN": 322, "LAK": 396, "HSE06": 2016}, "run_times": ["r²SCAN ground state, with core levels and field gradients, in VASP, 2 runs (168 to 169 atoms): 925 to 961 s each on 16 vCPUs (AMD EPYC).", "single points with a core hole in r²SCAN, then LAK, then HSE06, in VASP, 2 runs (169 atoms): 2,855 to 2,948 s each on 16 vCPUs (AMD EPYC).", "LAK ground state, with core levels and field gradients, in VASP (169 atoms): 956 s on 16 vCPUs (AMD EPYC).", "HSE06 ground state, with core levels and field gradients, in VASP (169 atoms): 3,022 s on 16 vCPUs (Intel Xeon)."]}